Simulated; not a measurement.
{"formula": "Gd2InGe2", "space_group": "P4/mbm", "property": "altermagnetism and spin splitting", "method": {"name": "r²SCAN", "program": "dft", "known_error": "Its classing of a given order agreed with a second analysis for all 137 antiferromagnets in our tests, so it is as sure as the calculated order and structure."}, "notes": ["The remaining notes are on the crystal's structure and ground state.", "r²SCAN can choose the wrong magnetic order in a metal."], "caution": "The crystal's structure or ground state is in some doubt; see the notes after the results.", "structure": {"cell": {"a": 7.396, "c": 4.263}, "sites": [["Gd", "4g", 0.179, 0.679, 0], ["In", "2b", 0, 0, 0.5], ["Ge", "4h", 0.3799, 0.8799, 0.5]], "relaxed_in": "r²SCAN", "starting_structure": "a measured one from the Crystallography Open Database"}, "values": {"is_altermagnet": false, "largest_spin_moment_within_a_sphere_μB": 7.12, "best_other_order_less_best_altermagnet_meV_per_magnetic_atom": -24}, "ground_state": {"method": "r²SCAN", "program": "dft", "energy_above_hull_meV_per_atom": 0, "magnetic_order": "antiferromagnetic"}, "notes_on_the_results": {"notes": ["In the calculated order, spins are parallel out to 3.84 Å, and opposed in all of the Gd–Gd pairs at 4.26 Å and in none at 5.44 Å. The real crystal's pattern can be another.", "It isn't an altermagnet, since a translation takes one spin's atoms to the other's, which makes the two spins' bands the same at every k-point. Of the orders that were searched, the best altermagnet lies 24 meV per Gd higher. That compares the best order of each sort on the structure and k-points of the search's rougher runs, and so leaves out what each gains by relaxing.", "The remaining notes are on the crystal's structure and ground state.", "Learned potentials relaxed some other structures of this formula and put them higher, and DFT didn't calculate them, so one may still be lower."]}}